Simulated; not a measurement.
{"formula": "Ba3Ag3Au2", "space_group": "Cmcm", "property": "orbital make-up of the electronic states", "method": {"name": "r²SCAN, with Löwdin's projections of the states", "program": "our DFT code", "known_error": "In our tests on 61 crystals, our DFT code and VASP agreed within 0.05 eV on a centre and 1 point on a share nine times in ten, but another choice of orbitals often changes a share by 10 to 60% of itself, and typically moves a centre by 0.1 eV, or by 0.3 for an early metal's d and 0.7 for a metal's p."}, "notes": ["Our DFT code projects the states on free atoms' orbitals, made orthogonal by Löwdin's method, and our own script averages over energy, so counts and shares are approximate.", "A shell's centre is the mean energy of the middle 80% of its filled states, over all its element's atoms, and its marks are the means around their 10% and 90% points. Its count includes its share of the bonds, so a formally empty shell has one too.", "Energies are from the Fermi level, and states are counted down to −12 eV, or −17 for Ba 5p. A shell may have gaps between its marks, so its centre is a mean and needn't be a level. Weight in a distant band can pull a mark far out, and the centre too.", "Densities of states are of both spins, and are converged to about 5%, except beside narrow peaks and in dips. Those at the Fermi level are averaged over about 0.1 eV, so beside a steep edge they take in its tail.", "The empty d shell of Ba is projected on for the shares, and not for the counts.", "The d shell of Ba is wide enough to take in part of the neighbours' states, so its weight at the Fermi level can be too high.", "These states are calculated without spin–orbit coupling, which would split Au 5d and Ba 5p."], "caution": "Some of these results are doubtful; see the notes after them.", "structure": {"cell": {"a": 4.779, "b": 11.993, "c": 17.289}, "sites": [["Ba", "4c", 0, 0.1027, 0.25], ["Ba", "8f", 0, 0.374, 0.0899], ["Ag", "4c", 0, 0.81, 0.25], ["Ag", "8f", 0, 0.087, 0.0519], ["Au", "8f", 0, 0.3305, 0.6155]], "relaxed_in": "r²SCAN", "starting_structure": "a calculated one from the Alexandria database"}, "values": {"filled_shells": {"Ba 5p": {"electrons_per_atom": 6.0, "centre_eV": -14.24, "lower_mark_eV": -14.4, "upper_mark_eV": -14.1}, "Ag 4d": {"electrons_per_atom": 9.9, "centre_eV": -4.93, "lower_mark_eV": -5.7, "upper_mark_eV": -3.9}, "Au 5d": {"electrons_per_atom": 9.8, "centre_eV": -4.51, "lower_mark_eV": -5.5, "upper_mark_eV": -3.7}}, "states_at_the_fermi_level_per_eV_per_atom": 0.45, "mean_states_per_eV_per_atom_in_ranges_from_the_fermi_level": {"−1.5 to 0 eV": 0.31, "−0.3 to 0 eV": 0.45, "0 to 0.3 eV": 0.49, "0 to 1.5 eV": 0.79}, "shares_at_the_fermi_level_percent": {"Ba 5d": 55, "Au 5d": 2, "Ag 4d": 2, "the rest": 41}, "states_at_the_fermi_level_per_eV_per_atom_of_its_element": {"Ba 5d": 0.66, "Ag 4d": 0.024, "Au 5d": 0.041}}, "ground_state": {"method": "r²SCAN", "program": "our DFT code", "energy_above_hull_meV_per_atom": 16, "magnetic_order": "none"}, "notes_on_the_results": {"notes": ["Within 1.5 eV of the Fermi level the density of states, per eV and atom and averaged over about 0.1 eV, is highest (1.17) at +1.40 eV. Within 1.5 eV of the Fermi level it is lowest (0.18) at −0.95 eV.", "The rest of the states lies in shells that aren't named, such as most elements' outer s, or in no orbital, as between the atoms. At the Fermi level it is so large that the named shells are a poor description. Most metals' empty p shells aren't projected on, so their neighbours' counts and shares take in part of that weight."]}, "run_times": {"this_property": ["Our DFT code, r²SCAN single point with density of states, 2 runs (16 atoms, 192 k-points, 900-point k-mesh for the density of states): 56 s to 2.6 min each on 16 vCPUs.", "Of these, the runs added for the analysis of the shells (methods run: r²SCAN) used 41 vCPU-minutes.", "Of these, the runs added for the analysis of the Fermi level (methods run: r²SCAN) used 15 vCPU-minutes.", "A calculation may also rest on runs that weren't added for it."]}}